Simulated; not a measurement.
{"formula": "C3H5AgOS2", "space_group": "P2_1/c", "property": "band gap under pressure", "method": {"name": "r²SCAN+rVV10, from cells of slightly less and more volume with the shape and atoms relaxed, at 0 K", "program": "dft", "known_error": "In our tests of r²SCAN on nine mostly stiff crystals without moments, the gap's dE/d ln V was on average 1.0 eV from the measured one and its dE/dP 7 meV per GPa, though a soft crystal's error per GPa can be many times that."}, "notes": ["Its molecules, chains or layers are only weakly bound to one another, so the modulus, and any slope per GPa, is rough.", "The remaining notes are on the crystal's structure and ground state.", "r²SCAN+rVV10 puts Cu's and Ag's filled d levels too high, so such a compound's gap is typically 0.6 to 1.1 eV too narrow, and can close."], "caution": "Some of these results are doubtful; see the notes after them.", "structure": {"cell": {"a": 12.277, "b": 6.184, "c": 7.672, "beta": 104.67}, "sites": [["Ag", "4e", 0.0821, 0.1237, 0.4255], ["H", "4e", 0.3173, 0.5167, 0.6404], ["H", "4e", 0.393, 0.0119, 0.9732], ["H", "4e", 0.4043, 0.6109, 0.2109], ["H", "4e", 0.4924, 0.6633, 0.0654], ["H", "4e", 0.507, 0.6817, 0.763], ["C", "4e", 0.1963, 0.6508, 0.3005], ["C", "4e", 0.3594, 0.6051, 0.5525], ["C", "4e", 0.4463, 0.7621, 0.6541], ["O", "4e", 0.2753, 0.7376, 0.433], ["S", "4e", 0.0971, 0.6665, 0.6943], ["S", "4e", 0.2014, 0.1131, 0.7432]], "relaxed_in": "r²SCAN+rVV10", "starting_structure": "a measured one from the Crystallography Open Database"}, "values": {"gap_slope_with_pressure_meV_per_GPa": -67.4, "gap_slope_with_log_volume_eV": 0.96, "least_direct_gap_slope_with_log_volume_eV": 1.0, "hydrostatic_bulk_modulus_GPa": 14.3}, "ground_state": {"method": "r²SCAN+rVV10", "program": "dft", "energy_above_hull_meV_per_atom": 168, "band_gap_eV": 2.0, "magnetic_order": "none"}, "notes_on_the_results": {"notes": ["With 2% less and more volume (steps of 0.02 in ln V), and the shape and atoms relaxed, the pressure changes by +0.32 and −0.25 GPa, which is a bulk modulus of 14.3 GPa. Each 1% of volume changes a by 0.57%, b by 0.13% and c by 0.32%, and the angles too.", "The r²SCAN+rVV10 gap changes by −20 meV when squeezed and by +19 meV when stretched, so dE/d ln V is 0.96 eV and dE/dP is −67.4 meV per GPa.", "The least direct gap changes by −20 meV when squeezed and by +20 meV when stretched, so its dE/d ln V is 1.00 eV and its dE/dP is −69.8 meV per GPa.", "A slope of under 1 eV in the volume is within the method's error, so even its sign is unsure.", "The remaining notes are on the crystal's structure and ground state.", "Its volume ends 5% smaller than in the measured structure from which it began. The calculation leaves out thermal and zero-point expansion."]}, "run_times": {"this_property": ["r²SCAN+rVV10 relaxation in a fixed cell, 9 runs (48 atoms, 72 k-points): from 18 s (1 step) to 68 s (8 steps) on 16 vCPUs, summing to 6.5 min.", "r²SCAN+rVV10 single point with band energies, 3 runs (48 atoms, 18 k-points, bands at 36 k-points): 15 to 21 s each on 16 vCPUs (AMD EPYC), summing to 52 s.", "Together these used 2.0 vCPU-hours."]}}